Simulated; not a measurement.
{"formula": "Ge3N4", "space_group": "Fd-3m", "property": "an insulator's gap by self-consistent GW, the same whatever the starting functional", "method": {"name": "QSGW, starting from the crystal as relaxed in r²SCAN", "program": "VASP 6.6.1; our DFT code", "as_run": ["QSGW, by VASP on top of our DFT code's G₀W₀, on the structure that r²SCAN relaxed in our DFT code, without spin–orbit coupling or phonons. Starting from HSE06, the levels and orbitals are iterated in both G and the screening."], "by_quantity": ["band gap, least direct gap: QSGW"], "in_general": "Quasiparticle self-consistent GW iterates the levels and orbitals until they reproduce themselves, so it doesn't depend on the starting functional. Its screening lacks the attraction between electrons and holes and is too weak, so its gaps were 0.55 eV wider than measured ones on average over 154 crystals (Großmann and colleagues, 2025). Spin–orbit coupling and phonons, which both narrow gaps, are left out. Our DFT code calculates the first step and VASP the further cycles. Our own scripts extrapolate the first step in plane waves and k-points, add the cycles' change, corrected for their coarse mesh, and interpolate onto denser bands."}, "notes": ["QSGW, by VASP on top of our DFT code's G₀W₀, on the structure that r²SCAN relaxed in our DFT code, without spin–orbit coupling or phonons. Starting from HSE06, the levels and orbitals are iterated in both G and the screening."], "caution": "Some of these results are doubtful; see the notes after them.", "structure": {"origin_choice": 2, "cell": {"a": 8.215}, "sites": [["Ge", "8a", 0.125, 0.125, 0.125], ["Ge", "16d", 0.5, 0.5, 0.5], ["N", "32e", 0.2581, 0.2581, 0.2581]], "relaxed_in": "r²SCAN", "starting_structure": "a calculated one from the Materials Project"}, "values": {"band_gap_by_QSGW_in_eV": 4.33, "least_direct_gap_by_QSGW_in_eV": 4.33}, "notes_on_the_results": {"notes": ["Band gap by QSGW: 4.33 eV, direct, at Γ. Other k-points, in another valley or along a flat band, lie so near an edge in energy that whether the gap is direct is too close to tell.", "Between the two edge states HSE06 gives a gap of 3.49 eV, one step of GW from it gives 3.94 and QSGW gives 4.33."], "on_the_method": {"caveats": ["The numerical error is about ±0.10 eV, its largest part from the first step's extrapolations."], "uncertainty_of_the_calculation": {"band gap": "0.1 eV"}}}, "run_times": {"this_calculation": ["Our DFT code, G₀W₀@HSE06 quasiparticle energies with their ground state, 2 runs (14 atoms, 377 bands, 100 eV screening cutoff): 3.5 min (16 k-points) and 5.8 min (3×3×3 k-mesh) on 4 vCPUs (AMD EPYC).", "Our DFT code, G₀W₀@r²SCAN quasiparticle energies with their ground state, 4 runs (14 atoms, 4 k-points): from 31 s (377 bands, 100 eV screening cutoff) to 5.7 min (1,381 bands, 260 eV screening cutoff) on 4 vCPUs (AMD EPYC), summing to 9.1 min.", "Our DFT code, r²SCAN single point with band energies (14 atoms, 4×4×4 k-mesh, bands at 4 k-points): 4 s on 4 vCPUs (AMD EPYC)."]}}